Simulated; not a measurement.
{"formula": "La2CoAu", "space_group": "R-3m", "property": "plasma frequency and Fermi velocity", "method": {"name": "r²SCAN", "program": "The DFT code and BoltzTraP2 26.3.1", "known_error": "In our tests on 28 metals, its plasma frequencies missed the measured ones by 13% in the median and were mostly too high, most of all in the magnets Fe and FeSn, at 1.7 and 2.6 times the measured."}, "notes": ["BoltzTraP2 interpolated the bands from 4336 irreducible k-points. The sums over the Fermi surface are at 300 K, without spin–orbit coupling. The plasma frequency is Drude's, unscreened. All electrons are taken to have one mean free path λ, which isn't calculated. Correlations that make electrons heavier are left out.", "The remaining notes are on the crystal's structure and ground state.", "r²SCAN puts the magnetic metals Cr, Fe and Co too low in energy beside many of their compounds, so one that has been made can seem unstable, most of all where that element is among its competing phases."], "caution": "The crystal's structure or ground state is in some doubt; see the notes after the results.", "structure": {"cell": {"a": 4.08, "c": 21.887}, "sites": [["La", "6c", 0, 0, 0.2633], ["Co", "3a", 0, 0, 0], ["Au", "3b", 0, 0, 0.5]], "relaxed_in": "r²SCAN", "starting_structure": "a calculated one from the Alexandria database"}, "values": {"plasma_frequency_eV": 3.24, "rms_fermi_velocity_1e5_m_per_s": 4.93, "resistivity_times_mean_free_path_1e-16_ohm_m2": 25.0, "lowest_plasma_frequency_eV": 3.03, "highest_plasma_frequency_eV": 3.61, "resistivity_times_mean_free_path_along_best_axis_1e-16_ohm_m2": 19.5, "resistivity_times_mean_free_path_along_worst_axis_1e-16_ohm_m2": 29.0}, "ground_state": {"method": "r²SCAN", "program": "dft", "energy_above_hull_meV_per_atom": 191, "magnetic_order": "none"}, "notes_on_the_results": {"notes": ["The plasma frequency is 3.03 eV in the ab plane and 3.61 along c, with a root mean square of 3.24. On their own k-mesh, these sums have 0.43 states per eV and atom at the Fermi level.", "The resistivity times λ is 29.0 × 10⁻¹⁶ Ω m² in the ab plane and 19.5 along c, with a harmonic mean of 25.0.", "The remaining notes are on the crystal's structure and ground state.", "Another structure of this formula, one built by analogy in space group Fm-3m, lies 29 meV per atom below the crystal."]}, "run_times": {"this_property": ["r²SCAN single point with band energies, 6 runs (4 atoms, 500 k-points): from 10 s (bands at 98 k-points) to 23 s (bands at 320 k-points) on 4 vCPUs (Intel Xeon), summing to 1.7 min.", "r²SCAN single point with band energies, 4 runs (4 atoms, 500 k-points): from 7 s (bands at 564 k-points) to 23 s (bands at 2,168 k-points) on 16 vCPUs (Intel Xeon), summing to 68 s.", "BoltzTraP2, band interpolation and Boltzmann transport, 4 runs (4 atoms, 2 bands): from 4 s (213 irreducible k-points) to 19 s (1,513 irreducible k-points) on 4 vCPUs (AMD EPYC), summing to 34 s.", "BoltzTraP2, band interpolation and Boltzmann transport (4 atoms, 2 bands, 4,336 irreducible k-points): 2.1 min on 32 vCPUs (AMD EPYC).", "Together these used 94 vCPU-minutes."]}}